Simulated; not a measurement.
{"formula": "K2GeVF6", "space_group": "P-1", "property": "magnetic ordering temperature, exchange couplings and magnons", "method": {"name": "r²SCAN+U (U = 1 eV on V) fit to collinear orders' energies, with a classical Monte Carlo", "program": "The DFT code and UppASD 6.0.2", "known_error": "On oxides and fluorides with a U it was mostly too low, and came within a quarter of the measured ordering temperature for 7 of 9 in our first test but only 1 of 11 in a second, where it gave 0.1 to 2 times the measured one, and it was far too high for a ferromagnetic iodide."}, "notes": ["These values belong to the calculated collinear order, which may well not be the real one, and another order would have others.", "The couplings are from the energies of collinear orders, with the relaxed crystal held. 28 runs were made, in cells of up to 40 atoms. The k-meshes have 16 to 36 points.", "The Curie–Weiss temperature is much rougher than an ordering temperature, and can have the wrong sign where couplings compete.", "A coupling's neighbours are the number of such pairs that an atom of its first site has, on average.", "With the same couplings, quantum spins S would have mean-field and Curie–Weiss temperatures (S + 1)/S times as large as these classical ones.", "With a U the couplings and magnons may still be too strong. Classical spins order too low, which can hide that in the temperature.", "The remaining notes are on the crystal's structure and ground state.", "In our tests on five chlorides and bromides, the gap in r²SCAN with a U was up to 1.5 eV too narrow. We have tested no fluoride, whose gap may be several eV too narrow.", "r²SCAN+U can choose the wrong magnetic order, or give one to a crystal that really has none."], "caution": "Some of these results are doubtful; see the notes after them.", "structure": {"cell": {"a": 5.948, "b": 5.997, "c": 6.025, "alpha": 59.36, "beta": 60.56, "gamma": 60.37}, "sites": [["K", "2i", 0.2483, 0.2472, 0.2531], ["Ge", "1a", 0, 0, 0], ["V", "1h", 0.5, 0.5, 0.5], ["F", "2i", 0.2095, 0.3061, 0.6926], ["F", "2i", 0.2473, 0.7537, 0.7307], ["F", "2i", 0.3155, 0.782, 0.2004]], "relaxed_in": "r²SCAN+U (U = 1 eV on V)", "starting_structure": "a calculated one from the Alexandria database"}, "values": {"curie_temperature_K": null, "mean_field_temperature_K": 1.8, "curie_weiss_temperature_K": 1.8, "model_keeps_the_order": true, "magnon_bandwidth_meV": 0.55, "mean_spins_with_what_they_induce_μB": {"V": 3.0}, "chief_couplings": [{"pair": "V–V", "distance_Å": 5.95, "neighbours": 4, "J_meV": 0.05}, {"pair": "V–V", "distance_Å": 6.0, "neighbours": 4, "J_meV": 0.06}, {"pair": "V–V", "distance_Å": 6.03, "neighbours": 4, "J_meV": 0.04}, {"pair": "V–V", "distance_Å": 8.42, "neighbours": 4, "J_meV": -0.01}, {"pair": "V–V", "distance_Å": 8.6, "neighbours": 2, "J_meV": -0.05}]}, "ground_state": {"method": "r²SCAN+U", "program": "dft", "energy_above_hull_meV_per_atom": 187, "magnetic_order": "ferromagnetic", "kind_of_order_is_decided_in_this_method": false}, "notes_on_the_results": {"notes": ["They are fitted to E = −Σ J e·e over pairs of unit vectors, so a positive J favours parallel spins. There are 9 couplings, out to 8.6 Å, which take in those of longer bonds. The fit misses the energies by 0.00 meV per spin, where those energies span 0.41 meV per spin.", "All of one atom's couplings add up to: V +0.47 meV.", "This order isn't quite stable in the model, but cooling it in UppASD finds nothing that is lower by a thousandth of its energy.", "In a classical Monte Carlo (UppASD) it orders at 1.4 K, against 1.8 K in mean field. In one direction the order has next to no stiffness, so the Monte Carlo's figure depends much on the shape of the sample that was simulated, and isn't given as a value.", "The magnons are from linear spin-wave theory without anisotropy, and some spins twist almost freely, at least in one direction, so no stiffness is given for the long waves.", "The remaining notes are on the crystal's structure and ground state.", "The magnetic order is undecided, since the lowest states are too close to rank with confidence.", "The gap depends on the order: in r²SCAN+U and on the same k-points, another state, with opposed spins and no net moment, has a gap that is 0.12 eV wider."]}, "run_times": {"this_property": ["r²SCAN+U single point, 28 runs (spin-polarised): from 8 s (20 atoms, 32 k-points) to 35 s (40 atoms, 16 k-points) on 16 vCPUs (Intel Xeon), summing to 8.7 min.", "UppASD, classical Heisenberg Monte Carlo temperature scan with the model's ground state and spin waves (1 spin and 9 couplings per cell, supercells of some thousands of spins): 24 s on 16 vCPUs (AMD EPYC).", "Together these used 2.4 vCPU-hours."]}}